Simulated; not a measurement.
{"formula": "BaTi(BO3)2", "space_group": "R-3", "property": "electronic permittivity and Born charges", "method": {"name": "HSE06 perturbation theory, with the ions held, on the structure from r²SCAN", "program": "dft", "known_error": "In our tests of HSE06 on 19 crystals without moments, the electronic permittivity was typically 2% from the measured one, and at worst 35% too low."}, "notes": ["The indices and the reflectance, at normal incidence, hold well below the gap and above the vibrations, and the polarisability is by Clausius and Mossotti's relation. A single permittivity is a mean over directions, and the single index and the reflectance follow from the mean electronic permittivity. The principal indices are listed lowest first, and the birefringence is their spread.", "Tensors have x along a and y in the plane of a and b, and a Born tensor is that of the atom at its site's listed position, with a row for each direction of the field.", "The structure's stability wasn't tested in HSE06.", "The remaining notes are on the crystal's structure and ground state.", "The gap in r²SCAN is typically 20 to 30% too narrow, by our tests."], "values": {"electronic_permittivity": 3.55, "refractive_index": 1.88, "principal_refractive_indices": [1.753, 1.947, 1.947], "birefringence": 0.194, "reflectance_below_the_gap": 0.094, "electronic_polarisability_Å3_per_formula_unit": 13.2, "electronic_permittivity_tensor": [[3.79, 0, 0], [0, 3.79, 0], [0, 0, 3.07]], "born_charges_e": [{"site": "Ba", "mean": 2.81, "tensor": [[2.69, -0.04, 0], [0.04, 2.69, 0], [0, 0, 3.06]]}, {"site": "Ti", "mean": 5.57, "tensor": [[6.05, -0.32, 0], [0.32, 6.05, 0], [0, 0, 4.61]]}, {"site": "B", "mean": 2.64, "tensor": [[3.65, 0.26, 0], [-0.26, 3.65, 0], [0, 0, 0.64]]}, {"site": "O", "mean": -2.28, "tensor": [[-3.17, -0.94, -0.85], [-0.89, -2.17, -0.22], [-0.57, -0.06, -1.49]]}]}, "structure": {"cell": {"a": 5.039, "c": 16.418}, "sites": [["Ba", "3a", 0, 0, 0], ["Ti", "3b", 0, 0, 0.5], ["B", "6c", 0, 0, 0.2339], ["O", "18f", 0.0239, 0.4671, 0.9035]], "relaxed_in": "r²SCAN", "starting_structure": "a measured one from the Crystallography Open Database"}, "ground_state": {"method": "r²SCAN", "program": "dft", "energy_above_hull_meV_per_atom": 0, "magnetic_order": "none"}, "run_times": {"this_property": ["HSE06 single point (10 atoms, 50 k-points): 7 s on 16 vCPUs (AMD EPYC).", "HSE06 DFPT permittivity and Born charges with their ground state (10 atoms, 50 k-points, 72-point k-mesh for the field's response in a reduced basis, 3×3×3 k-mesh for the exact exchange in that response): 8.0 min on 32 vCPUs (AMD EPYC).", "Together these used 4.3 vCPU-hours."]}}